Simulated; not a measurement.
{"formula": "HoIr", "space_group": "Pm-3m", "property": "relaxed structure and ground state", "method": {"name": "PBEsol", "program": "VASP 6.6.1", "in_general": "The crystal is relaxed with density functional theory in VASP, a plane-wave PAW code, using PBEsol, a GGA functional, with spin. DFT starts from a learned potential's guess (PET-MAD or PET-OMat) where that lies near the starting structure, and from the starting structure too where the guess goes far. A few collinear magnetic orders are tried wherever a moment survives, and the relaxation keeps the starting symmetry unless such an order lowers it. All this is at 0 K, for perfectly ordered crystals, without zero-point energy, spin–orbit coupling, a Hubbard U or long-range dispersion forces. VASP gives the energies, forces and stresses, and our own optimiser moves the atoms and the cell, with the stress corrected for the finite cutoff.", "caveats": ["Holding 4f in the core can leave false steps in formation energy against La and Lu, which keep it in the valence. We haven't measured them in PBEsol. A frozen 4f shell overstates the lanthanides' contraction. In our r²SCAN tests against measured cells, insulators' volumes were typically 2% too large with Pr or Nd and 1 to 2% too small with Dy to Tm, against 0.5% too large with Y, La or Lu.", "Our PAW files hold the 4f electrons of Ho in the core, as those of a trivalent ion, so its 4f moments and levels are left out unless a method treats that shell by name."]}, "notes": ["Ho is calculated as trivalent, with its 4f electrons held in the core, so their moment and levels are left out.", "Holding 4f in the core can leave false steps in formation energy against La and Lu, which keep it in the valence. We haven't measured them in PBEsol. A frozen 4f shell overstates the lanthanides' contraction. In our r²SCAN tests against measured cells, insulators' volumes were typically 2% too large with Pr or Nd and 1 to 2% too small with Dy to Tm, against 0.5% too large with Y, La or Lu."], "structure": {"cell": {"a": 3.361}, "sites": [["Ho", "1a", 0, 0, 0], ["Ir", "1b", 0.5, 0.5, 0.5]], "relaxed_in": "PBEsol", "starting_structure": "a measured one from the Crystallography Open Database", "before_relaxation": {"space_group": "Pm-3m", "cell": {"a": 3.383}, "sites": [["Ho", "1a", 0, 0, 0], ["Ir", "1b", 0.5, 0.5, 0.5]]}}, "values": {"volume_Å3_per_atom": 18.98, "density_g_per_cm3": 15.62, "formation_energy_eV_per_atom": -0.817, "band_gap_eV": 0.0, "magnetic_order_without_4f_moments": "none"}, "measured": ["Measured at an unlisted temperature: a = 3.383 Å (Acta Crystallographica 18, 837, 1965; COD 2310186). The relaxed volume is 1.9% smaller."], "notes_on_the_results": {"notes": ["Relaxed HoIr: space group Pm-3m, 2 atoms in the primitive cell, 18.98 Å³ per atom, 15.62 g/cm³", "Neighbours: Ho has 8 Ir at 2.91 Å and 6 Ho at 3.36 Å. Ir has 8 Ho at 2.91 Å and 6 Ir at 3.36 Å.", "Formation energy: −0.817 eV per atom, from hcp Ho (space group P6_3/mmc) and fcc Ir (space group Fm-3m).", "Magnetism: no moments. No lower state came from starting with parallel or opposed spins. The first, coarse run had moments, which died in the relaxation. Ho's 4f moment is left out, since its 4f electrons are held in the core.", "Band gap (PBEsol): none, so it is a metal. The density of states at the Fermi level, averaged over about 0.1 eV, is 0.42 per eV per atom."]}, "run_times": {"this_calculation": ["VASP, PBEsol single point, 8 runs (light settings): from 6 s (2 atoms, 11×11×11 k-mesh) to 41 s (4 atoms, 512 k-points, spin-polarised) on 16 vCPUs, summing to 2.2 min.", "The learned potential PET-OMat, finite-difference Hessian to precondition DFT's relaxation, 3 runs (2 atoms): 8 to 12 s each on 4 vCPUs (AMD EPYC), summing to 28 s.", "VASP, PBEsol relaxation, 3 runs (2 atoms, 3 steps): from 18 s (2,916 k-points) to 60 s (1,372 k-points, spin-polarised) on 16 vCPUs, summing to 1.8 min.", "VASP, PBEsol single point with band energies (2 atoms, 1,024 k-points, bands at 118 k-points): 12 s on 16 vCPUs (AMD EPYC).", "Together these used 70 vCPU-minutes."]}}